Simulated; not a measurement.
{"formula": "CdBi2", "space_group": "I4/mmm", "property": "electric field gradients and quadrupole couplings", "method": {"name": "r²SCAN+rVV10", "program": "dft", "known_error": "In our tests on 74 crystals, 83 quadrupole couplings of various elements lay typically 10% from the measured ones, and within 25% four times in five, though small ones can be far off."}, "notes": ["The gradients are for atoms at rest. Vzz is the tensor's principal value of largest size. A coupling is the size of eQVzz/h, for the isotope's tabulated quadrupole moment Q (Stone, IAEA, INDC(NDS)-0833, 2021, and for Bi arXiv:2503.19488). The gradients are calculated with harder PAW data than usual, which can change the gradients at elements other than Bi by about a tenth.", "Spin–orbit coupling is left out, which can move the gradients at and beside Bi. In our tests it moved some heavy elements' by next to nothing, and Bi's in Bi₂Se₃ by over half."], "caution": "Some of these results are doubtful; see the notes after them.", "values": {"sites": {"Cd": {"Vzz_1e21_V_per_m2": -14.0, "asymmetry": 0.0}, "Bi": {"Vzz_1e21_V_per_m2": -14.4, "asymmetry": 0.0, "Vzz_axis": "along c (towards a neighbouring Cd)", "isotope": "209Bi", "quadrupole_coupling_size_MHz": 147, "highest_NQR_line_MHz": 24.4}}}, "structure": {"cell": {"a": 4.406, "c": 9.641}, "sites": [["Cd", "2a", 0, 0, 0], ["Bi", "4e", 0, 0, 0.3059]], "relaxed_in": "r²SCAN+rVV10", "starting_structure": "a calculated one from the Alexandria database"}, "ground_state": {"method": "r²SCAN+rVV10", "program": "dft", "energy_above_hull_meV_per_atom": 166, "magnetic_order": "none"}, "notes_on_the_results": {"notes": ["By Löwdin's projections, Bi's p orbital along the axis of Vzz holds 1.26 electrons, and the two across it 1.07 each on average. These counts move charge from anions to cations, so they compare only between sites with like neighbours, and to about 0.03 electron. In our tests an imbalance of under 0.2 electron followed the gradient poorly.", "At Cd, a coarser mesh of k-points may change the gradient by up to a quarter, or by 0.04 × 10²¹ V/m² where it is small.", "The remaining notes are on the crystal's structure and ground state.", "Another structure of this formula, one built by analogy with a form of CdAs₂, in space group I4_122, lies 99 meV per atom below the crystal."]}, "run_times": {"this_property": ["r²SCAN+rVV10 single point with electric field gradients (3 atoms, 10,976 k-points, 800 eV cutoff): 17 s on 16 vCPUs (AMD EPYC).", "r²SCAN+rVV10 single point with electric field gradients (3 atoms, 4,500 k-points, 800 eV cutoff): 43 s on 4 vCPUs (AMD EPYC).", "r²SCAN+rVV10 single point (3 atoms, 2,304 k-points): 17 s on 4 vCPUs (AMD EPYC).", "Together these used 8.5 vCPU-minutes."]}}